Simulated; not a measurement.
{"formula": "V2O5", "space_group": "Pnma", "property": "spin–orbit splittings at the band edges", "method": {"name": "r²SCAN with spin–orbit coupling", "program": "dft", "known_error": "In our tests on 11 semiconductors with no atom heavier than tellurium, r²SCAN's split-off energies were typically 5% under the measured ones (in Carrier and Wei, arXiv:cond-mat/0403409), while its gaps are usually too narrow, and its spin splittings have had only one test against measurement (Sakano et al., arXiv:1205.3005)."}, "notes": ["The bands, and so the gap, were made self-consistent with spin–orbit coupling, with no atom moved.", "The crystal has an inversion, which with time reversal keeps every level twofold, so no band's spins are split.", "Coordinates of k are in the reciprocal axes of the conventional cell.", "The remaining notes are on the crystal's structure and ground state.", "A crystal with this formula and space group has been made, but this one began from another, predicted structure, and needn't have the same arrangement of atoms.", "In our tests on thirteen oxides of pentavalent V, the gap in r²SCAN was from 13% narrower than the measured one to 30% wider, and more often wider."], "caution": "The crystal's structure or ground state is in some doubt; see the notes after the results.", "values": {"r²SCAN_gap_without_the_coupling_eV": 2.9, "r²SCAN_gap_with_the_coupling_eV": 2.9, "valence_top_at": "Γ", "conduction_bottom_at": "near k = (0, 0.38, 0)", "valence_spin_splitting_meV": 0, "valence_spin_splitting_coefficient_α_eV_Å": 0, "conduction_spin_splitting_meV": 0, "conduction_spin_splitting_coefficient_α_eV_Å": 0}, "measured": ["Measured on V2O5 (Pmmn): band gap 2.1 eV.", "Measured on V2O5 (Pmmn): band gap 2.06 eV (powder, diffuse reflectance).", "Measured on V2O5 (orthorhombic alpha-V2O5, Pmmn): optical gap 2.47 eV (powder, UV-Vis absorption)."], "structure": {"cell": {"a": 9.038, "b": 5.846, "c": 7.62}, "sites": [["V", "4c", 0.079, 0.25, 0.1822], ["V", "4c", 0.3211, 0.25, 0.8452], ["O", "4c", 0.192, 0.25, 0.7076], ["O", "4c", 0.2435, 0.25, 1.0592], ["O", "4c", 0.4378, 0.25, 0.4423], ["O", "8d", 0.0757, 0.4958, 0.316]], "relaxed_in": "r²SCAN+rVV10", "starting_structure": "a calculated one from the Materials Project"}, "ground_state": {"method": "r²SCAN+rVV10", "program": "dft", "energy_above_hull_meV_per_atom": 55, "magnetic_order": "none"}, "notes_on_the_results": {"notes": ["Without the coupling, neither edge is a threefold level that lies clear of the other bands, so no split-off energy is given.", "The remaining notes are on the crystal's structure and ground state.", "The crystal's relaxation moved far from the starting structure.", "The crystal lies 55 meV per atom above another structure of this formula, one from our own calculations in space group P4/n.", "Another structure of this formula, a measured one (COD 2020756) in space group Pmmn, lies 42 meV per atom below the crystal."]}, "run_times": {"this_property": ["r²SCAN single point (28 atoms, 24 k-points): 10 s on 4 vCPUs (AMD EPYC).", "r²SCAN single point (28 atoms, 96 k-points): 10 s on 16 vCPUs (AMD EPYC).", "r²SCAN single point with band energies, 3 runs (28 atoms, 24 k-points): from 8 s (bands at 30 k-points) to 10 s (bands at 22 k-points) on 16 vCPUs (AMD EPYC), summing to 28 s.", "r²SCAN+SOC single point with band energies (28 atoms, 24 k-points, with a search for the band edges over many further k-points): 18 s on 16 vCPUs (AMD EPYC).", "Together these used 16 vCPU-minutes."]}}